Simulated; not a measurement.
{"formula": "CoO(SO4)", "space_group": "C2/c", "property": "relaxed structure and formation energy", "method": {"name": "r²SCAN+U (U = 2.3 eV on Co)", "program": "dft", "known_error": "On oxides and halides with a U in our tests, it missed measured formation enthalpies by 0.03 eV per atom and volumes by 1% on average. Its competing phases and elements may have used any of our builds. Put on one zero, their energies agreed within 0.13 meV per atom in nine of ten, but about one magnetic run in fifty ended in another state."}, "notes": ["A learned potential took the relaxation's first steps, and DFT finished it. No distortion of lower symmetry was looked for, except any that an order of spins or orbitals brings, so the crystal may be unstable against one.", "The hull is built from a list of measured and predicted phases of these elements, in the same method. Most of those were relaxed by a learned potential and then loosely by DFT, which in a few left the potential's cell as it was.", "The energies of the metals with a U, and of O₂, F₂ and Cl₂, each have a shift that is fitted to measured formation enthalpies.", "A label such as O1 counts that element's sites, in the structure's order.", "The formation energy is relative to Co's fitted energy, orthorhombic S₈ and O₂'s fitted energy.", "Our list of phases has no other structure of this formula, so none was compared.", "Its gap is called direct or indirect in the zone of the magnetic cell, which is twice as large as the crystal's primitive cell and folds its bands.", "In our tests on oxides, the gap in r²SCAN with a U missed measured ones by 0.5 eV on average, and was about as often too wide as too narrow.", "r²SCAN+U can choose the wrong magnetic order, or give one to a crystal that really has none."], "caution": "Some of these results are doubtful; see the notes after them.", "structure": {"cell": {"a": 6.743, "b": 7.872, "c": 6.551, "beta": 113.26}, "sites": [["Co", "4a", 0, 0, 0], ["S", "4e", 0, 0.3285, 0.25], ["O", "4e", 0, 0.921, 0.25], ["O", "8f", 0.1042, 0.2172, 0.1339], ["O", "8f", 0.1704, 0.432, 0.4088]], "relaxed_in": "r²SCAN+U (U = 2.3 eV on Co)", "before_relaxation": {"source": "a calculated one from the Alexandria database", "space_group": "C2/c", "cell": {"a": 6.903, "b": 7.951, "c": 6.695, "beta": 113.56}, "sites": [["Co", "4a", 0, 0, 0], ["S", "4e", 0, 0.3275, 0.25], ["O", "4e", 0, 0.9236, 0.25], ["O", "8f", 0.0982, 0.217, 0.1305], ["O", "8f", 0.1701, 0.4309, 0.4034]]}}, "values": {"formation_energy_eV_per_atom": -1.124, "energy_above_hull_meV_per_atom": 207, "band_gap_eV": 0.1, "gap_is_direct": true, "least_direct_gap_eV": 0.1, "density_g_per_cm3": 3.56, "volume_Å3_per_atom": 11.41, "magnetic_order": "antiferromagnetic", "kind_of_order_is_decided_in_this_method": true, "net_moment_μB_per_formula_unit": 0.0, "dimensions_of_bonding": 3, "is_polar": false, "nearest_neighbours_Å": {"S–O": 1.46, "Co–O": 1.75}, "neighbours": {"Co": "6 O (2 at 1.75, 2 at 1.92 and 2 at 2.13 Å) [CoO₆ octahedron, uneven bonds, angles 87 to 93°]", "S": "4 O (2 at 1.46 and 2 at 1.50 Å)", "O1": "2 Co at 1.75 Å (138° apart)", "O2": "1 S at 1.50 Å and 1 Co at 1.92 Å (S–O–Co 126°)", "O3": "1 S at 1.46 Å and 1 Co at 2.13 Å (S–O–Co 142°)"}, "shortest_distances_of_other_pairs_Å": {"Co–Co": 3.28}, "lowest_mixture_of_other_formulas": [{"formula": "CoSO4", "space_group": "Cmcm", "share_of_atoms": 0.857, "formation_energy_eV_per_atom": -1.553, "structure_is_from": "the Materials Project"}, {"formula": "O2", "share_of_atoms": 0.143}], "energy_above_that_mixture_meV_per_atom": 207}, "notes_on_the_results": {"notes": ["Through its 6 O, Co shares corners with 2 Co (Co–O–Co 138°) and 4 S. Through its 4 O, S shares corners with 4 Co.", "The relaxed crystal is itself among the listed phases, one from the Materials Project, and the Materials Project or the COD lists a sample in its space group. But such lists sometimes leave out a sample's hydrogen, and with so much oxygen that one may really be a hydrate or a hydroxide, so this crystal needn't have been made.", "Against the structure on which the magnetic orders were first compared, the lowest one's relaxation strains the crystal by up to 1.1%.", "Occupations of the d shells' natural orbitals, out of 1 for each spin, with U = 2.3 eV on Co: Co, majority 1.00, 0.99 × 2, 0.98, 0.70 and minority 0.99, 0.44, 0.39, 0.26, 0.17.", "The electrons with a U may settle in several states, and this is the lowest that a search found in this cell."]}, "run_times": {"relaxation_and_ground_state": ["The learned potential PET-OMat, first guess at the structure, which DFT may not use (14 atoms): 10 s on 4 vCPUs (AMD EPYC).", "r²SCAN+U single point, 10 runs: from 13 s (14 atoms, 175 k-points, light settings) to 20 s (28 atoms, 16 k-points, spin-polarised, light settings) on 4 vCPUs (AMD EPYC), summing to 2.8 min.", "r²SCAN+U single point, 17 runs (spin-polarised): from 9 s (14 atoms, 180 k-points, light settings) to 56 s (56 atoms, 96 k-points, light settings) on 16 vCPUs (AMD EPYC), summing to 5.8 min.", "r²SCAN+U search for the lowest filling of the orbitals, 2 runs (spin-polarised, light settings): 19 s (28 atoms, 8 k-points) and 28 s (14 atoms, 18 k-points) on 4 vCPUs (AMD EPYC).", "r²SCAN+U relaxation, 5 runs: from 13 s (14 atoms, 288 k-points, 4 steps) to 33 s (14 atoms, 245 k-points, spin-polarised, 9 steps) on 16 vCPUs (AMD EPYC), summing to 1.9 min.", "r²SCAN+U single point with band energies, 2 runs (28 atoms, 300 k-points, spin-polarised): 38 s (bands at 38 k-points) and 79 s (bands at 232 k-points) on 16 vCPUs (AMD EPYC).", "Together these used 2.8 vCPU-hours."]}}